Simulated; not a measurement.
{"formula": "ZnIn2S4", "space_group": "Fd-3m", "property": "electric field gradients and quadrupole couplings", "method": {"name": "r²SCAN", "program": "dft", "known_error": "In our tests on 74 crystals, 83 quadrupole couplings of various elements lay typically 10% from the measured ones, and within 25% four times in five, though small ones can be far off."}, "notes": ["The gradients are for atoms at rest. Vzz is the tensor's principal value of largest size. A coupling is the size of eQVzz/h, for the isotope's tabulated quadrupole moment Q (Stone, IAEA, INDC(NDS)-0833, 2021).", "Spin–orbit coupling is left out, which can move the gradients at and beside In. In our tests it moved some heavy elements' by next to nothing, and Bi's in Bi₂Se₃ by over half.", "The remaining notes are on the crystal's structure and ground state.", "The gap in r²SCAN is typically 20 to 30% too narrow, by our tests."], "values": {"sites": {"Zn": {"Vzz_1e21_V_per_m2": 0.0}, "In": {"Vzz_1e21_V_per_m2": 0.097, "asymmetry": 0.0, "Vzz_axis": "along ⟨111⟩", "isotope": "115In", "quadrupole_coupling_size_MHz": 1.82, "highest_NQR_line_MHz": 0.303}, "S": {"Vzz_1e21_V_per_m2": 4.12, "asymmetry": 0.0, "isotope": "33S", "quadrupole_coupling_size_MHz": 6.91, "highest_NQR_line_MHz": 3.46}}}, "structure": {"origin_choice": 2, "cell": {"a": 10.641}, "sites": [["Zn", "8a", 0.125, 0.125, 0.125], ["In", "16d", 0.5, 0.5, 0.5], ["S", "32e", 0.2541, 0.2541, 0.2541]], "relaxed_in": "r²SCAN", "starting_structure": "a calculated one from the Materials Project"}, "ground_state": {"method": "r²SCAN", "program": "dft", "energy_above_hull_meV_per_atom": 0, "magnetic_order": "none"}, "notes_on_the_results": {"notes": ["By Löwdin's projections, In's p orbital along the axis of Vzz holds 0.50 electrons, and the two across it 0.52 each on average. These counts move charge from anions to cations, so they compare only between sites with like neighbours, and to about 0.03 electron. So small an imbalance says little about the gradient."]}, "run_times": {"this_property": ["r²SCAN single point with electric field gradients (14 atoms, 5×5×5 k-mesh): 4 s on 4 vCPUs (AMD EPYC).", "r²SCAN single point (14 atoms, 5×5×5 k-mesh): 5 s on 4 vCPUs (AMD EPYC).", "Together these used 36 vCPU-seconds."]}}